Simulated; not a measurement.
{"material": "A free film of antipolar orthorhombic (Pbca) ZrO2 with (001) faces, 2 layers of cations thick, at its crystal's own lattice, bare", "series": ["A free film of ZrO2 with faces that come from the fluorite cube's {100}, 2 layers of cations thick, at its crystal's own lattice, bare. What changes is the phase and its face.", "A free film of antipolar orthorhombic (Pbca) ZrO2 with (001) faces, at its crystal's own lattice, bare. What changes is the thickness.", "A free film of a compound in the phase antipolar orthorhombic (Pbca) with (001) faces, 2 layers of cations thick, at its crystal's own lattice, bare. What changes is the compound."], "method": "Plane-wave PAW DFT in VASP 6.6.1, with static nuclei and a 600 eV cutoff, on a neutral periodic film of Zr8O16 with 14 Å of vacuum and a dipole correction. It was cut from the crystal's r²SCAN+rVV10 structure (indexed on a cell of 10.068, 5.263 and 5.085 Å at 90.0°, 90.0° and 90.0°), with a face of 5.263 × 10.068 Å at 90.0°. Energies are on a 2×1 k-mesh that is shifted off Γ. Levels are on a 2×2 one with Γ, which can miss a band's edge, and so are HSE06's energies, as differences from r²SCAN+rVV10's. One-shot HSE06 is HSE06's energy and levels on r²SCAN+rVV10's orbitals, without self-consistency. There is no vibrational energy, substrate or electrode. The learned potential PET-MAD, with an electrostatic term of ours, relaxed 1744 arrangements of a face on 5 cuts of the crystal, with the inside held, and then 104 whole films. It also relaxed 8 starts made from the forms that like films take at another thickness or strain, in a smaller cell or in a like compound. This film comes from such a start. With steps from PET-MAD, r²SCAN+rVV10 relaxed 12 structures, and this is the lowest. The others ended +0.85, +0.86, +0.95, +1.26, +1.26, +1.94, +2.04, +2.05, +2.05, +2.05 and +2.05 eV from it. No larger cell was searched, and no other phase unless this film or a like one fell into it. Every atom was free, with no symmetry. The other functionals' values are single points on that structure and on its crystal's. By our own marks, a film keeps its phase if at most a twentieth of its middle layers' bonds break, as few are new, and as vectors they lie within 0.35 Å of the crystal's on average. A bond that moves by over 1.2 Å counts as broken.", "known_errors": ["r²SCAN+rVV10's bare surface energies, as means over Wulff shapes, against 17 measured on oxides, nearly all by calorimetry on powders: 28% off on average (our mark is 25%), and 7 are too large in size; the changes between them are 79% off (mark 50%), and 37 of 49 go the right way. This missed our marks. The measurements disagree too: monoclinic ZrO2 has 3.45 J/m² by its heat of solution (Radha et al., 2009), and 1.93 by that of adsorbing water (Drazin and Castro, 2015).", "r²SCAN+rVV10's shifts of the outer atoms, against 18 from diffraction on TiO2, Al2O3, MgO and ZnO: 64% off on average (our mark is 40%), and 12 are too large in size; 16 of 18 have the right sign. This missed our marks.", "The crystals' ionisation energies in HSE06, one-shot or self-consistent, against 9 from photoemission on oxides and GaN: 7% off on average (our mark is 10%), and 3 are too large in size; the changes between them are 71% off (mark 50%), and 24 of 27 go the right way. This missed our marks.", "A search with twice the effort, from another seed, found a lower form, by over 0.02 J/m², in 0 of 40 bare films that keep their phase. The largest gain was 0.00 J/m², or 0% of their mean surface energy.", "The records give the forms so found, but a film with no such start may have missed as much.", "In PBEsol, Quantum ESPRESSO's energies for each area differ from VASP's by 1.1% on average, in 82 of our bare films.", "On average over the 319 of our bare ZrO2 films that had both, one-shot HSE06 differs from self-consistent HSE06 by 0.2% in the energy for each area, +0.05 eV (+0.6%) in the ionisation energy and +0.12 eV (+2.4%) in the gap."], "doubts": ["Some of these results are doubtful; see the notes after them."], "thickness_at_the_crystal's_density_nm": 0.51, "r²SCAN+rVV10_phase": "Of the 28 bonds that its middle has as cut, it has broken 16, and it has made 0 new. As vectors they lie 1.47 Å from the crystal's. The coordination there is 4.8. So it has left its phase, as it was cut.", "energies": {"about": "The film's energy over that of its crystal, for the area of its two faces, so it's their mean.", "excess_energy_J_per_m2": {"r²SCAN+rVV10": 1.452, "r²SCAN": 1.197, "PBEsol": 1.128, "LDA": 1.43, "one-shot HSE06": 1.019, "HSE06": 1.02, "spread_as_percent_of_the_main_value": 30}, "the_compound's_usual_phase": "monoclinic (P2₁/c)", "the_film's_energy_over_that_phase's_crystal_meV_per_cation": {"r²SCAN+rVV10": 1221.6, "r²SCAN": 1029.2, "PBEsol": 973.4, "LDA": 1209.1, "one-shot HSE06": 897.1, "HSE06": 898.7}, "its_own_crystal's_part_of_that_meV_per_cation": {"r²SCAN+rVV10": 21.0, "r²SCAN": 39.8, "PBEsol": 41.0, "LDA": 26.4, "one-shot HSE06": 54.5, "HSE06": 55.1}}, "r²SCAN+rVV10_stress": {"about": "The film's stress beyond its crystal's, as the mean of its two faces. It's positive where a face would shrink, and x is along the cell's first axis.", "excess_stress_N_per_m": {"xx": 0.41, "yy": 1.08, "xy": 0.0}}, "levels_eV": {"the_top's_vacuum_over_the_bottom's": {"r²SCAN+rVV10": 0.0, "r²SCAN": 0.0, "PBEsol": 0.0, "LDA": 0.0, "HSE06": 0.0}, "about_the_edges": "Against the vacuum beside each face. The film's own edges are its last filled and first empty levels, wherever in the film they lie.", "the_film's_own_edges": {"r²SCAN+rVV10": {"top": {"ionisation_energy": 8.03, "electron_affinity": 3.05}, "bottom": {"ionisation_energy": 8.03, "electron_affinity": 3.05}, "gap": 4.98}, "one-shot HSE06": {"top": {"ionisation_energy": 8.79, "electron_affinity": 2.61}, "bottom": {"ionisation_energy": 8.79, "electron_affinity": 2.61}, "gap": 6.18}, "HSE06": {"top": {"ionisation_energy": 8.78, "electron_affinity": 2.7}, "bottom": {"ionisation_energy": 8.78, "electron_affinity": 2.7}, "gap": 6.08}}}, "r²SCAN+rVV10_structure": {"about": "Coordinations are Hoppe's effective ones, with their weighted bond lengths. An anion's charge is Bader's, with its hydrogens'. A face's anions are those down to 1.2 Å under its outer layer of cations.", "space_group_within_0.05_A": "P2_1/m", "its_cut_leaves_two_like_faces": true, "the_crystal": {"coordination": 6.8, "bond_A": 2.151, "bader_charge_e": 2.68, "anions": ["8 O on 3 cations at 2.12 Å, -1.33 e", "8 O on 4 cations at 2.19 Å, -1.35 e"]}, "layers_of_cations_from_the_top": {"coordination": [4.8, 4.8], "bond_A": [2.045, 2.045], "bader_charge_e": [2.59, 2.59]}, "spacings_between_them_A": [2.778], "their_changes_from_the_crystal's_percent": [9.3], "each_face's_anions_and_any_foreign_ones_inside": {"top": ["5 O on 2 cations at 1.97 Å, -1.25 e", "1 O on 3 cations at 2.14 Å, -1.35 e", "2 O on 4 cations at 2.20 Å, -1.38 e"], "bottom": ["5 O on 2 cations at 1.97 Å, -1.25 e", "1 O on 3 cations at 2.14 Å, -1.35 e", "2 O on 4 cations at 2.20 Å, -1.38 e"]}, "cell_A": [[5.263, 0.0, 0.0], [0.0, 10.068, 0.0], [0.0, 0.0, 19.6]], "fractional_positions": {"O": "0.7321 0.7921 0.6432; 0.7321 0.4558 0.6431; 0.6971 0.1240 0.6006; 0.2010 0.2771 0.5764; 0.2011 0.9707 0.5764; 0.3209 0.6239 0.5587; 0.8381 0.7586 0.5148; 0.8381 0.4893 0.5148; 0.6614 0.9894 0.4852; 0.6613 0.2586 0.4852; 0.1785 0.1238 0.4413; 0.2984 0.7772 0.4236; 0.2984 0.4708 0.4236; 0.8023 0.6240 0.3994; 0.7672 0.9559 0.3568; 0.7676 0.2922 0.3568", "Zr": "0.6678 0.6240 0.5925; 0.8402 0.9331 0.5805; 0.8401 0.3149 0.5804; 0.3691 0.1240 0.5300; 0.1303 0.6240 0.4700; 0.6592 0.8150 0.4196; 0.6593 0.4331 0.4195; 0.8317 0.1240 0.4075"}}, "notes_on_the_results": {"doubts": ["This film has left the phase that it was cut from, so its values are those of the lowest form that was found, and its energy for each area isn't that phase's surface energy. "]}, "run_times": ["a crystal's r²SCAN+rVV10 relaxation in VASP, with steps from PET-MAD, 10 runs (12 to 24 atoms): 274 to 1,537 s each on 16 vCPUs (AMD EPYC, Intel Xeon).", "a search of the faces with the learned potential PET-MAD, 6 runs (24 atoms): 119 to 505 s each on 16 vCPUs (AMD EPYC, Intel Xeon).", "a film's r²SCAN+rVV10 relaxation in VASP, with steps from PET-MAD, 14 runs (24 atoms): 217 to 2,130 s each on 16 vCPUs (AMD EPYC, Intel Xeon).", "relaxations with the learned potential PET-MAD, 3 runs (24 atoms): 50 to 82 s each on 8 vCPUs (AMD EPYC).", "a film's single points in VASP, in r²SCAN+rVV10, r²SCAN, PBEsol and the LDA, with Bader's charges by critic2 (24 atoms): 296 s on 16 vCPUs (AMD EPYC).", "a film's one-shot HSE06 single point in VASP, after one in r²SCAN+rVV10 (24 atoms): 388 s on 16 vCPUs (AMD EPYC).", "a film's HSE06 single point in VASP, after one in r²SCAN+rVV10 (24 atoms): 1,180 s on 32 vCPUs (Intel Xeon).", "a crystal's single points in VASP, in r²SCAN+rVV10, r²SCAN, PBEsol and the LDA, with Bader's charges by critic2 (24 atoms): 323 s on 8 vCPUs (Intel Xeon).", "a crystal's one-shot HSE06 single point in VASP, after one in r²SCAN+rVV10, 2 runs (24 atoms): 269 to 330 s each on 16 vCPUs (AMD EPYC).", "a crystal's HSE06 single point in VASP, after one in r²SCAN+rVV10, 3 runs (12 to 24 atoms): 1,148 to 4,087 s each on 32 vCPUs (AMD EPYC, Intel Xeon).", "a crystal's single points in VASP, in r²SCAN+rVV10, r²SCAN, PBEsol and the LDA, with Bader's charges by critic2, 2 runs (12 to 24 atoms): 179 to 523 s each on 16 vCPUs (AMD EPYC).", "a crystal's one-shot HSE06 single point in VASP, after one in r²SCAN+rVV10 (12 atoms): 197 s on 8 vCPUs (AMD EPYC).", "a crystal's r²SCAN+rVV10 relaxation in VASP, with steps from PET-MAD, 2 runs (12 atoms): 330 to 446 s each on 8 vCPUs (Intel Xeon)."]}